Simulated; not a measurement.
{"formula": "AgGe2Te4", "space_group": "P-42m", "property": "optical response and colour of a metal", "method": {"name": "r²SCAN+rVV10", "program": "dft", "known_error": "In our tests on 21 metals, its reflectance near 633 nm missed the measured one by 4 percentage points in the median, but by 19 to 28 in copper, TiN and AuAl₂, and in an earlier test by 38 in VN."}, "notes": ["The spectrum is that of independent particles, without local fields or spin–orbit coupling. The free electrons' damping isn't calculated, but taken as 0.1 eV. The transitions between bands are smeared by 0.1 eV, and their lifetimes, which would smooth peaks and dips, are left out.", "A reflectance is a flat surface's at normal incidence, and the colour is that of its mirror reflection in daylight. They and ε are means over polarisations. The film is free-standing and has that mean ε, and the sunlight is AM1.5G. The sphere is far smaller than the wavelength, and a value for a range is a mean over photon energy. The dip is the lowest clear local minimum from 390 to 750 nm, and its place is only rough.", "The lowest plasmon is taken as the first energy at which ε₁ rises through zero with an ε₂ under 2, or under 5 if that zero is sharp. The strongest peak of energy loss can lie far higher."], "structure": {"cell": {"a": 6.028, "c": 6.074}, "sites": [["Ag", "1a", 0, 0, 0], ["Ge", "2f", 0.5, 0, 0.5], ["Te", "4n", 0.2732, 0.2732, 0.2323]], "relaxed_in": "r²SCAN+rVV10", "starting_structure": "a calculated one from the Alexandria database"}, "values": {"unscreened_plasma_energy_of_free_electrons_eV": 2.96, "least_unscreened_plasma_energy_over_polarisations_eV": 2.74, "polarisation_of_plasmon_and_onset": "across c", "lowest_plasmon_eV": 0.85, "interband_onset_eV": null, "width_of_clear_window_above_plasmon_eV": 0.0, "reflectance_percent": {"450 nm": 31, "550 nm": 34, "633 nm": 34, "650 nm": 33}, "permittivity_at_633_nm": {"ε1": 8.6, "ε2": 8.4}, "dip_in_reflectance": {"wavelength_nm": 480, "reflectance_percent": 27}, "interband_ε2": {"0.5 eV": 7.0, "0.75 eV": 1.3, "1 eV": 4.5, "1.25 eV": 6.6, "1.5 eV": 7.7, "2 eV": 8.5, "3 eV": 8.8, "5 eV": 8.3}, "colour_CIELAB": {"L*": 64, "a*": 2, "b*": 3, "C*": 4}, "sunlight_absorbed_by_an_opaque_piece_percent": 65, "daylight_through_a_10_nm_film_percent": 45, "width_of_hyperbolic_range_eV": 0.0, "absorption_of_a_small_sphere_in_water_um2_per_um3": {"400 to 700 nm": 10, "700 to 1350 nm": 6.2}, "mean_interband_ε2_from_800_to_2500_nm": 5.0}, "ground_state": {"method": "r²SCAN+rVV10", "program": "dft", "energy_above_hull_meV_per_atom": 81, "magnetic_order": "none"}, "notes_on_the_results": {"notes": ["The free electrons' plasma energy is 2.96 eV (3.1 across c and 2.7 along c). The plasmon is given for light polarised across c, where the crystal conducts best. With the transitions between bands, the lowest plasmon lies at 0.85 eV, where that polarisation's ε₁ rises through zero and ε₂, with the free electrons' part, is 3.7. With such a loss a zero counts only if its width is under a fifth of its energy, and this one's width is 0.15 eV, which depends on the assumed damping. By axis, the lowest plasmons are: 0.85 eV across c and 0.72 eV along c.", "Up to 8 eV, the mean ε₂ of the transitions between bands has local peaks of 9.1 at 2.1 eV and 14 at 3.6 eV. For light polarised across c, the ε₂ of the transitions between bands is already over 1 at 0.3 eV, the lowest energy that is looked at, so no onset is given. It is over 1 at the plasmon, so no clear window, in which it would stay under 1, opens there.", "At 633 nm, depending on the polarisation, it reflects 32% across c and 37% along c, a contrast of 5 points.", "Between 0.5 and 5 eV, a small sphere of it in water absorbs with its most prominent peak at 0.79 eV, where its cross-section for each volume is 18 μm² per μm³ and ε is −3.5 + 3.5i for the polarisation that absorbs most. By 5 eV that cross-section has risen further, to 49. The sphere's plasmon needs ε₁ near −3.5 and a small ε₂.", "From 4.66 eV to 5.33 eV, ε₁ is negative for one polarisation and positive for another, and that is the widest of several such stretches. But to count as hyperbolic it has to be larger in size than ε₂ in both, and no such range is 0.05 eV wide. Within that stretch it comes nearest at 5.16 eV, where ε is 2.0 + 8.8i across c and −1.9 + 8.9i along c."]}, "run_times": {"this_property": ["r²SCAN+rVV10 single point with independent-particle optics (7 atoms, 250 k-points, 117 bands, k·p interpolation between the k-points): 69 s on 4 vCPUs (AMD EPYC)."]}}